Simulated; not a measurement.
{"formula": "PmP3O9", "space_group": "Cc", "property": "relaxed structure and formation energy", "method": {"name": "r²SCAN", "program": "our DFT code", "known_error": "On compounds of trivalent lanthanides with 4f in the core in our tests, it missed measured volumes by 1.5% and five formation enthalpies by 0.1 eV per atom on average. Its competing phases and elements may have used any of our builds. Put on one zero, their energies agreed within 0.13 meV per atom in nine of ten, but about one magnetic run in fifty ended in another state."}, "notes": ["A learned potential took the relaxation's first steps, and DFT finished it. No distortion of lower symmetry was looked for, except any that an order of spins or orbitals brings, so the crystal may be unstable against one.", "The hull is built from a list of measured and predicted phases of these elements, in the same method. Most of those were relaxed by a learned potential and then loosely by DFT, which in a few left the potential's cell as it was.", "The density takes Pm's mass number as 145.", "A label such as P1 counts that element's sites, in the structure's order.", "The formation energy is relative to double hcp Pm, black P (measured enthalpies usually start from red P or else from white P, which lies higher) and O₂ molecules.", "Pm is calculated as trivalent, with its 4f electrons held in the core, so their moment and levels are left out. Its PAW file is pslibrary's, regenerated with an added f projector that was set by agreement with VASP.", "Holding 4f in the core leaves false steps in formation energy from one lanthanide to the next. In our tests against measurement, and relative to La₂O₃, the sesquioxides in plain r²SCAN are bound too weakly by 0.4 eV for each Pr, 0.25 for Nd and 0.1 for Sm, and too strongly by up to 0.1 for Tb to Er and 0.2 for Tm. Gd's and Lu's, with 4f in the valence, are 0.15 and 0.2 too weak on that scale. The steps are smaller in alloys. The energy above the hull mostly cancels these steps. A frozen 4f shell overstates the lanthanides' contraction. In our r²SCAN tests against measured cells, insulators' volumes were typically 2% too large with Pr or Nd and 1 to 2% too small with Dy to Tm, against 0.5% too large with Y, La or Lu.", "Promethium has no stable isotope, so this crystal is radioactive.", "The gap in r²SCAN is usually too narrow, but the 4f levels that are left out, above all Pr's and Tb's, can really lie inside a wide gap, and make the real one narrower still."], "values": {"formation_energy_eV_per_atom": -2.693, "energy_above_hull_meV_per_atom": 24, "band_gap_eV": 6.37, "gap_is_direct": false, "least_direct_gap_eV": 6.41, "density_g_per_cm3": 3.15, "volume_Å3_per_atom": 15.48, "magnetic_order_without_4f_moments": "none", "dimensions_of_bonding": 3, "is_polar": true, "nearest_neighbours_Å": {"P–O": 1.48, "Pm–O": 2.32}, "neighbours": {"Pm": "6 O (2 at 2.32, 2 at 2.33 and 2 at 2.35 Å) [PmO₆ octahedron, angles 80 to 105°]", "P1, P2 and P3": "4 O at 1.48 to 1.60 Å", "O1, O2, O3, O7, O8 and O9": "1 P at 1.48 to 1.49 Å and 1 Pm at 2.32 to 2.35 Å", "O4, O5 and O6": "2 P at 1.58 to 1.60 Å (132 to 144° apart)"}, "lowest_mixture_of_other_formulas": [{"formula": "PmP5O14", "space_group": "P1", "share_of_atoms": 0.513, "formation_energy_eV_per_atom": -2.528, "structure_is_by_analogy": true}, {"formula": "Pm2P4O13", "space_group": "C2/c", "share_of_atoms": 0.487, "formation_energy_eV_per_atom": -2.881, "structure_is_by_analogy": true}], "energy_above_that_mixture_meV_per_atom": 7}, "structure": {"cell": {"a": 14.547, "b": 6.827, "c": 10.26, "beta": 127.81}, "sites": [["Pm", "4a", 0, 0.2308, 0], ["P", "4a", 0.1553, 0.4103, 0.837], ["P", "4a", 0.2572, 0.0899, 0.7745], ["P", "4a", 0.3423, 0.395, 0.6579], ["O", "4a", 0.0777, 0.3126, 0.8659], ["O", "4a", 0.1016, 0.4966, 0.1739], ["O", "4a", 0.1365, 0.024, 0.6395], ["O", "4a", 0.2287, 0.4249, 0.4727], ["O", "4a", 0.2552, 0.2606, 0.8797], ["O", "4a", 0.3119, 0.1903, 0.6959], ["O", "4a", 0.3427, 0.0582, 0.3933], ["O", "4a", 0.3529, 0.4497, 0.2687], ["O", "4a", 0.4443, 0.3657, 0.6594]], "relaxed_in": "r²SCAN", "before_relaxation": {"source": "a guess, made by putting other elements into another crystal's structure, and relaxing or resizing it with learned potentials", "space_group": "Cc", "cell": {"a": 14.607, "b": 6.88, "c": 10.342, "beta": 127.89}, "sites": [["Pm", "4a", 0, 0.2334, 0], ["P", "4a", 0.1537, 0.4061, 0.8362], ["P", "4a", 0.2567, 0.0897, 0.7695], ["P", "4a", 0.3429, 0.3969, 0.6568], ["O", "4a", 0.0775, 0.3082, 0.8666], ["O", "4a", 0.0992, 0.4951, 0.176], ["O", "4a", 0.1376, 0.0161, 0.6372], ["O", "4a", 0.229, 0.4343, 0.4743], ["O", "4a", 0.2519, 0.257, 0.8733], ["O", "4a", 0.3075, 0.1941, 0.6878], ["O", "4a", 0.3464, 0.0522, 0.3889], ["O", "4a", 0.3587, 0.4525, 0.2729], ["O", "4a", 0.4422, 0.3628, 0.6536]]}}, "notes_on_the_results": {"notes": ["Through its 6 O, Pm shares corners with 6 P. Through its 4 O, each P shares corners with 2 Pm and 2 P (P–O–P 132 to 144°).", "The crystal lies 24 meV per atom above another structure of this formula, one built by analogy with a form of SmP₃O₉, in space group C222_1. That structure has a formation energy of −2.717 eV per atom and 13.3 Å³ per atom, and is listed with 26 atoms in its primitive cell. On its own mesh of k-points, that structure's gap is 6.3 eV in r²SCAN.", "The relaxed crystal is itself among the listed phases, one built by analogy with a form of YP₃O₉.", "No moments survive from a start with parallel spins.", "The band gap is indirect, from a point near k = (0.49, 0, 0.25) to Γ. The least direct gap lies at Γ. Here k is in the reciprocal axes of the conventional cell."]}, "run_times": {"relaxation_and_ground_state": ["The learned potential PET-OMat, first guess at the structure, which DFT may not use (26 atoms): 11 s on 4 vCPUs (Intel Xeon).", "Our DFT code, r²SCAN single point, 2 runs (26 atoms): 10 s (24 k-points, spin-polarised) and 18 s (108 k-points) on 16 vCPUs (Intel Xeon).", "Our DFT code, r²SCAN relaxation (26 atoms, 24 k-points, 8 steps): 31 s on 16 vCPUs (Intel Xeon).", "Our DFT code, r²SCAN single point with band energies, 2 runs (26 atoms, 24 k-points): 8 s (bands at 16 k-points) and 26 s (bands at 73 k-points) on 16 vCPUs.", "Together these used 26 vCPU-minutes."]}}